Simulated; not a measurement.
{"formula": "ScAuSn", "space_group": "F-43m", "property": "elastic stiffness", "method": {"name": "r²SCAN, from the stresses under strains of about 1% with the atoms relaxed, at 0 K", "program": "dft", "known_error": "In our tests of r²SCAN on semiconductors and insulators without moments, the bulk modulus was typically 6% from the measured one (167 crystals), and the shear modulus 4%, mostly too high (57)."}, "notes": ["The constants are the independent ones, in Voigt's notation.", "The first three moduli are a polycrystal's, as Hill's means of Reuss's and Voigt's bounds, and they give the sound speeds and the Debye temperature. The hydrostatic bulk modulus is a single crystal's, in the limit of zero pressure. The minimum conductivity is Cahill's estimate of what vibrations alone would carry in the same solid fully disordered, at high temperature, and isn't the crystal's.", "An elastically stable crystal can still have unstable vibrations.", "The values leave out spin–orbit coupling.", "The remaining notes are on the crystal's structure and ground state.", "In an intermetallic compound, boride, carbide or silicide of a transition metal, the gap in r²SCAN can be too wide as well as too narrow.", "With spin–orbit coupling a gap in r²SCAN is usually too narrow, so it needn't be nearer the real one than the gap without."], "values": {"bulk_modulus_GPa": 101, "shear_modulus_GPa": 51.1, "young_modulus_GPa": 131, "poisson_ratio": 0.28, "elastically_stable": true, "elastic_constants_GPa": {"C11": 151, "C12": 75.5, "C44": 62.5}, "density_g_per_cm3": 8.87, "hydrostatic_bulk_modulus_GPa": 101, "bulk_modulus_bounds_GPa": [101, 101], "shear_modulus_bounds_GPa": [49.5, 52.6], "universal_anisotropy_index": 0.31, "bulk_over_shear_modulus": 1.97, "young_moduli_along_x_y_z_GPa": [101, 101, 101], "linear_compressibilities_along_x_y_z_per_TPa": [3.31, 3.31, 3.31], "longitudinal_sound_speed_km_per_s": 4.36, "transverse_sound_speed_km_per_s": 2.4, "mean_sound_speed_km_per_s": 2.68, "debye_temperature_K": 282, "minimum_lattice_thermal_conductivity_W_per_m_K": 0.64}, "measured": ["Measured: mean speed of sound 2.906 km/s (polycrystal)."], "structure": {"cell": {"a": 6.464}, "sites": [["Sc", "4a", 0, 0, 0], ["Au", "4c", 0.25, 0.25, 0.25], ["Sn", "4b", 0.5, 0.5, 0.5]], "relaxed_in": "r²SCAN", "starting_structure": "a measured one from the Crystallography Open Database"}, "ground_state": {"method": "r²SCAN", "program": "dft", "energy_above_hull_meV_per_atom": 0, "magnetic_order": "none"}, "run_times": {"this_property": ["r²SCAN relaxation in a fixed cell for the elastic constants, 2 runs (3 atoms, 16×16×16 k-mesh, 4 steps): 36 to 56 s each on 16 vCPUs."]}}